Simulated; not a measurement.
{"formula": "HfO2", "space_group": "Pbca", "property": "surface energy and band edges", "of": {"face": "(0 0 1)", "termination": "O, with O at 0.59 Å and Hf at 1.06 Å beneath it as cut"}, "method": {"name": "r²SCAN on a slab, with HSE06 for the band edges that are marked so", "program": "dft", "known_error": "In our tests on ten faces, ionisation energies were on average 0.4 eV off in HSE06 and 0.8 in r²SCAN, and up to 1.1 and 1.7 too low (MgO), and seven faces' affinities 0.3 and 0.4 eV off on average, and up to 0.9 and 1.2; the surface energy is untested."}, "notes": ["The band edges are the crystal's own, and leave out the face's states in the gap.", "The cut parts a slightly buckled plane of atoms, and a face that ends in the whole plane can have very different values.", "The cut breaks 23.7 Hf–O (2.11 to 2.21 Å) bonds per nm², for the two new faces together.", "The slab is bare and stoichiometric. A learned potential (PET-OMat) chose its cut and starting positions, from which r²SCAN relaxed it, with its middle held. A reconstruction may have been missed.", "The values leave out spin–orbit coupling.", "The remaining notes are on the crystal's structure and ground state.", "The measured crystal that matches it was made under high pressure, and may be only metastable at normal pressure.", "A real form can lie above another if it is made at high pressure or temperature. DFT can also misrank two forms, as r²SCAN puts rutile above anatase, and hcp Co above bcc.", "The gap in r²SCAN is typically 20 to 30% too narrow, by our tests."], "caution": "Some of these results are doubtful; see the notes after them.", "structure": {"cell": {"a": 5.063, "b": 10.012, "c": 5.23}, "sites": [["Hf", "8c", 0.2453, 0.1155, 0.0351], ["O", "8c", 0.0023, 0.0229, 0.7385], ["O", "8c", 0.1275, 0.7102, 0.3742]], "relaxed_in": "r²SCAN", "starting_structure": "a measured one from the Crystallography Open Database", "slab": {"atoms": 72, "thickness_A": 15.7, "surface_cell": {"a": 5.06, "b": 10.01, "gamma": 90.0}}}, "values": {"surface_energy_J_per_m2": 1.94, "ionisation_energy_eV": 8.35, "electron_affinity_eV": 3.53, "ionisation_energy_hse06_eV": 9.13, "electron_affinity_hse06_eV": 3.16, "gap_at_face_eV": 4.15, "filled_surface_states_above_valence_top_eV": 0.68, "tensile_surface_stress_averaged_over_directions_N_per_m": 0.2, "outer_atoms_move_out_from_slab_middle_A": {"O": -0.18}}, "measured": ["Measured on HfO2 (phase not stated): electron affinity 2.5 eV.", "Measured on HfO2 (phase not stated): electron affinity 2.7 eV."], "ground_state": {"method": "r²SCAN", "program": "dft", "energy_above_hull_meV_per_atom": 15, "magnetic_order": "none"}, "notes_on_the_results": {"notes": ["The surface stress isn't converged with thickness: a thinner slab gives 1.1 N/m.", "The remaining notes are on the crystal's structure and ground state.", "The crystal lies 15 meV per atom above another structure of this formula, a measured one (COD 1528988) in space group P2_1/c."]}, "run_times": {"this_property": ["The learned potential PET-OMat, first guess at the structure, which DFT may not use (24 atoms): 10 s on 4 vCPUs (Intel Xeon).", "The learned potential PET-OMat, screening and relaxations of candidate slabs, 4 runs: from 96 s (at most 128 atoms, 1 face) to 9.7 min (at most 128 atoms, 12 faces) on 16 vCPUs (AMD EPYC), summing to 19 min.", "r²SCAN relaxation in a fixed cell, 6 runs (cell with vacuum): from 39 s (48 atoms, 16 k-points, 6 steps) to 78 s (144 atoms, 6 k-points, 5 steps) on 16 vCPUs (AMD EPYC), summing to 5.9 min.", "r²SCAN single point, 5 runs (cell with vacuum): from 17 s (96 atoms, 2 k-points) to 56 s (144 atoms, 6 k-points) on 16 vCPUs (AMD EPYC), summing to 3.4 min.", "r²SCAN single point, 7 runs: from 11 s (24 atoms, 48 k-points) to 53 s (48 atoms, 6 k-points, cell with vacuum) on 4 vCPUs (AMD EPYC), summing to 3.9 min.", "r²SCAN single point with band energies, 3 runs (cell with vacuum): from 61 s (72 atoms, 8 k-points, bands at 18 k-points) to 3.6 min (144 atoms, 6 k-points, bands at 17 k-points) on 16 vCPUs (AMD EPYC), summing to 6.7 min.", "r²SCAN single point with band energies, 2 runs (24 atoms, bands at 1 k-point): 6 s (18 k-points) and 7 s (24 k-points) on 4 vCPUs (AMD EPYC).", "HSE06 single point with band energies (24 atoms, 18 k-points, bands at 2 k-points): 20 s on 16 vCPUs (AMD EPYC).", "HSE06 single point (96 atoms, 2 k-points, cell with vacuum): 14 min on 32 vCPUs (AMD EPYC).", "HSE06 single point, 2 runs (48 atoms, cell with vacuum): 6.5 min (9 k-points) and 14 min (6 k-points) on 16 vCPUs (AMD EPYC).", "Together these used 23 vCPU-hours.", "These runs were for 3 cuts of its faces together."]}}